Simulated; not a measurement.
{"formula": "KH2PO4", "space_group": "Fdd2", "property": "orbital make-up of the electronic states", "method": {"name": "r²SCAN, with Löwdin's projections of the states", "program": "our DFT code", "known_error": "In our tests on 61 crystals, our DFT code and VASP agreed within 0.05 eV on a centre and 1 point on a share nine times in ten, but another choice of orbitals often changes a share by 10 to 60% of itself, and typically moves a centre by 0.1 eV, or by 0.3 for an early metal's d and 0.7 for a metal's p."}, "notes": ["Our DFT code projects the states on free atoms' orbitals, made orthogonal by Löwdin's method, and our own script averages over energy, so counts and shares are approximate.", "A shell's centre is the mean energy of the middle 80% of its filled states, over all its element's atoms, and its marks are the means around their 10% and 90% points. Its count includes its share of the bonds, so a formally empty shell has one too.", "What a shell has below the lowest energy that is counted, as in the 2s bands of N, O and F, is left out, so its count can be short.", "Energies are from the valence-band top, and states are counted down to −12 eV, or −17 for K 3p. A shell may have gaps between its marks, so its centre is a mean and needn't be a level. Weight in a distant band can pull a mark far out, and the centre too.", "The shares of the highest filled and the lowest empty state are means over any states that are degenerate with them. Those within 0.3 eV can differ, since a flatter band nearby can outweigh that state.", "The remaining notes are on the crystal's structure and ground state.", "The gap in r²SCAN is typically 20 to 30% too narrow, by our tests."], "caution": "Some of these results are doubtful; see the notes after them.", "values": {"filled_shells": {"K 3p": {"electrons_per_atom": 6.0, "centre_eV": -10.59, "lower_mark_eV": -10.7, "upper_mark_eV": -10.5}, "H 1s": {"electrons_per_atom": 0.4, "centre_eV": -7.05, "lower_mark_eV": -8.7, "upper_mark_eV": -3.6}, "P 3p": {"electrons_per_atom": 1.1, "centre_eV": -4.76, "lower_mark_eV": -7.5, "upper_mark_eV": -2.2}, "O 2p": {"electrons_per_atom": 5.1, "centre_eV": -2.48, "lower_mark_eV": -6.8, "upper_mark_eV": -0.3}}, "shares_within_0.3_eV_of_the_valence_band_top_percent": {"O 2p": 98, "P 3p": 1, "the rest": 2}, "shares_within_0.3_eV_of_the_conduction_band_bottom_percent": {"H 1s": 5, "O 2p": 2, "the rest": 92}, "shares_of_the_highest_filled_state_percent": {"O 2p": 98, "the rest": 1}, "shares_of_the_lowest_empty_state_percent": {"H 1s": 5, "O 2p": 1, "the rest": 94}}, "structure": {"cell": {"a": 10.597, "b": 10.522, "c": 6.948}, "sites": [["K", "8a", 0, 0, 0], ["H", "16b", 0.0351, 0.184, 0.6171], ["P", "8a", 0, 0, 0.4805], ["O", "16b", 0.034, 0.3851, 0.1184], ["O", "16b", 0.1161, 0.0343, 0.3652]], "relaxed_in": "r²SCAN", "starting_structure": "a measured one from the Crystallography Open Database"}, "ground_state": {"method": "r²SCAN", "program": "our DFT code", "energy_above_hull_meV_per_atom": 0, "magnetic_order": "none"}, "notes_on_the_results": {"notes": ["The highest energy at which K 3p holds most of the states is −10.49 eV, and the next band begins 1.55 eV above that.", "The rest of the states lies in shells that aren't named, such as most elements' outer s, or in no orbital, as between the atoms. At the conduction-band bottom it is so large that the named shells are a poor description. Most metals' empty p shells aren't projected on, so their neighbours' counts and shares take in part of that weight."]}, "run_times": {"this_property": ["Our DFT code, r²SCAN single point with density of states (16 atoms, 5×5×5 k-mesh, 11×11×11 k-mesh for the density of states): 25 s on 16 vCPUs (AMD EPYC)."]}}